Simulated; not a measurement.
{"formula": "K3NaAg2H6", "space_group": "P-3m1", "property": "effective masses", "method": {"name": "r²SCAN without spin–orbit coupling or phonons, as the bare bands' conductivity masses, averaged over each edge's carriers at 300 K", "program": "The DFT code and BoltzTraP2 26.3.1", "known_error": "In our tests against HSE06 with spin–orbit coupling, r²SCAN's mean masses were 8% off for the electrons of 12 semiconductors and 13% off for the holes of nine, which were mostly too light."}, "notes": ["A carrier's mass is the harmonic mean over directions.", "The distance to the next band is the least at one k-point, among the states within 0.1 eV of the edge.", "Coordinates of k are in the reciprocal axes of the conventional cell.", "The remaining notes are on the crystal's structure and ground state.", "The gap in r²SCAN is typically 20 to 30% too narrow, by our tests."], "values": {"electron_mass_mₑ": 0.88, "electron_masses_by_direction_mₑ": {"in the ab plane": 0.85, "along c": 0.95}, "electron_density_of_states_mass_mₑ": 0.86, "effective_density_of_conduction_states_at_300_K_per_cm3": 2e+19, "conduction_bottom_at": "Γ", "distance_to_the_next_conduction_band_eV": 1.86, "hole_mass_mₑ": 1.8, "hole_masses_by_direction_mₑ": {"in the ab plane": 1.3, "along c": 5.8}, "hole_density_of_states_mass_mₑ": 8.6, "effective_density_of_valence_states_at_300_K_per_cm3": 6.4e+20, "valence_top_at": "near k = (0.33, 0, 0.17)", "distance_to_the_next_valence_band_eV": 0.0}, "structure": {"cell": {"a": 6.131, "c": 7.074}, "sites": [["K", "1a", 0, 0, 0], ["K", "2d", "1/3", "2/3", 0.2861], ["Na", "1b", 0, 0, 0.5], ["Ag", "2d", "1/3", "2/3", 0.7347], ["H", "6i", 0.1676, 0.8324, 0.7234]], "relaxed_in": "r²SCAN", "starting_structure": "a calculated one from the Alexandria database"}, "ground_state": {"method": "r²SCAN", "program": "dft", "energy_above_hull_meV_per_atom": 47, "magnetic_order": "none"}, "run_times": {"this_property": ["r²SCAN single point with band energies, 2 runs (12 atoms, 4×4×4 k-mesh): 8 s (bands at 1 k-point) and 12 s (bands at 38 k-points) on 4 vCPUs (Intel Xeon).", "r²SCAN single point with band energies, 5 runs (12 atoms, 4×4×4 k-mesh): from 4 s (bands at 97 k-points) to 12 s (bands at 320 k-points) on 16 vCPUs, summing to 39 s.", "BoltzTraP2, band interpolation and Boltzmann transport (12 atoms, 5 bands, 588 irreducible k-points): 23 s on 4 vCPUs (AMD EPYC).", "Together these used 13 vCPU-minutes."]}}